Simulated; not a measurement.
{"formula": "YScCu4", "space_group": "F-43m", "property": "Bader charges", "method": {"name": "r²SCAN, with Bader's analysis of the density", "program": "our DFT code", "known_error": "In our tests on over 100 crystals, our DFT code's and VASP's mean charges of an element differed by 0.01 e in the median, and by about 0.3 e at most, in perchlorates, where our DFT code's match a calculation with all the electrons."}, "notes": ["A Bader charge is not an oxidation state: in a salt it's usually smaller, and in an alloy it also counts how the atoms share the space.", "Our own script averages the atoms' charges, and gives any maximum of the density on a bond between two like atoms of a non-metal or metalloid to those atoms.", "Electrons between the atoms, as in an electride, count as an atom's unless the density has a maximum there."], "structure": {"cell": {"a": 7.239}, "sites": [["Y", "4a", 0, 0, 0], ["Sc", "4c", 0.25, 0.25, 0.25], ["Cu", "16e", 0.6241, 0.6241, 0.6241]], "relaxed_in": "r²SCAN", "starting_structure": "a calculated one from the Alexandria database"}, "values": {"mean_charges_e": {"Y": 1.52, "Sc": 1.46, "Cu": -0.74}, "mean_basin_volumes_Å3": {"Y": 15.3, "Sc": 12.1, "Cu": 16.9}}, "ground_state": {"method": "r²SCAN", "program": "our DFT code", "energy_above_hull_meV_per_atom": 77, "magnetic_order": "none"}, "run_times": {"this_property": ["Our DFT code, r²SCAN single point with Bader charges (6 atoms, 1,024 k-points): 16 s on 4 vCPUs (Intel Xeon)."]}}